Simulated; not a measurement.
{"formula": "Cs2Np2(PO4)F7", "space_group": "P2_1/c", "property": "effective masses", "method": {"name": "r²SCAN without spin–orbit coupling or phonons, as the bare bands' conductivity masses, averaged over each edge's carriers at 300 K", "program": "The DFT code and BoltzTraP2 26.3.1"}, "notes": ["A carrier's mass is the harmonic mean over directions.", "The distance to the next band is the least at one k-point, among the states within 0.1 eV of the edge.", "A density-of-states mass is that of one band with both spins which would hold as many carriers.", "The moments are held in their order, which a real crystal may have lost at 300 K. Another order, even of nearly the same energy, can halve or double a heavy mass.", "Values are capped at 50 mₑ. A heavier mass is only rough, and the interpolation's noise can make it far too light.", "In reality an actinide's 5f bands are much changed by spin–orbit coupling and by correlation, which are left out, so the figures for any edge that is made of them are only a rough guide.", "Coordinates of k are in the reciprocal axes of the conventional cell.", "The remaining notes are on the crystal's structure and ground state.", "A partly filled 5f shell has several states in r²SCAN, and a calculation can end in one that is up to 0.1 eV per atom above the lowest, with another gap and another ranking of the magnetic orders.", "The ground state's moments on neptunium are the spins alone, without the orbital moments that spin–orbit coupling brings. The real moments on neptunium, and their order, may be quite different, or they may vanish.", "r²SCAN puts the filled 5f levels of neptunium too high and the empty ones too low, so the real gap may be much wider than r²SCAN's, as it was by 1.5 to 2 eV in our tests of three dioxides.", "With spin–orbit coupling a gap in r²SCAN is usually too narrow, so it needn't be nearer the real one than the gap without.", "r²SCAN can choose the wrong magnetic order, or give one to a crystal that really has none."], "caution": "Some of these results are doubtful; see the notes after them.", "structure": {"cell": {"a": 8.888, "b": 16.344, "c": 7.822, "beta": 112.12}, "sites": [["Cs", "4e", 0.0278, 0.1686, 0.4098], ["Cs", "4e", 0.3527, 0.0065, 0.7385], ["Np", "4e", 0.1466, 0.5798, 0.6713], ["Np", "4e", 0.4564, 0.74, 0.9906], ["P", "4e", 0.2732, 0.1268, 0.1217], ["O", "4e", 0.0951, 0.1464, 1.0021], ["O", "4e", 0.293, 0.0346, 0.1662], ["O", "4e", 0.3263, 0.1729, 0.3076], ["O", "4e", 0.3807, 0.1512, 0.0149], ["F", "4e", 0.0497, 0.5263, 0.3751], ["F", "4e", 0.0988, 0.5495, 0.9141], ["F", "4e", 0.1729, 0.7048, 0.8159], ["F", "4e", 0.2852, 0.649, 0.5213], ["F", "4e", 0.3472, 0.6945, 0.1994], ["F", "4e", 0.3945, 0.6003, 0.9112], ["F", "4e", 0.4293, 0.1951, 0.7009]], "relaxed_in": "r²SCAN", "starting_structure": "a calculated one from the Materials Project"}, "values": {"electron_mass_mₑ": 18, "electron_masses_by_direction_mₑ": {"along c": 6.1, "along b": "over 50", "normal to the bc plane": "over 50"}, "electron_density_of_states_mass_mₑ": 10, "effective_density_of_conduction_states_at_300_K_per_cm3": 8.3e+20, "conduction_bottom_at": "zone-boundary point k = (0.5, 0, 0)", "distance_to_the_next_conduction_band_of_its_spin_eV": 0.0, "distance_to_the_conduction_bottom_of_the_other_spin_eV": 0.98, "hole_mass_mₑ": "over 50", "hole_masses_by_direction_mₑ": {"along b": "over 50", "at 5° from the normal to the bc plane": "over 50", "at 5° from c": "over 50"}, "hole_density_of_states_mass_mₑ": 11, "effective_density_of_valence_states_at_300_K_per_cm3": 8.9e+20, "valence_top_at": "Γ", "distance_to_the_next_valence_band_of_its_spin_eV": 0.0, "distance_to_the_valence_top_of_the_other_spin_eV": 1.45}, "ground_state": {"method": "r²SCAN", "program": "dft", "energy_above_hull_meV_per_atom": 0, "magnetic_order": "ferromagnetic", "kind_of_order_is_decided_in_this_method": false}, "notes_on_the_results": {"notes": ["The conduction band comes within 0.02 eV of its bottom at Γ too.", "Electrons, whose edge lies at the zone-boundary point k = (0.5, 0, 0): 6.09 mₑ along c, 1200 along b and 2600 normal to the bc plane, with a harmonic mean of 18.1. Their band comes within 0.02 eV of that edge at Γ, where the gap counts as direct. Their density-of-states mass, that of one band with both spins which would hold as many carriers as all their valleys do, is 10.3 mₑ. Two bands of one spin meet at the edge, to within 5 meV. The other spin's edge lies about 0.98 eV higher.", "Holes, whose edge lies at Γ: 67 mₑ along b, 74 at 5° from the normal to the bc plane and 520 at 5° from c, with a harmonic mean of 99. Their density-of-states mass, that of one band with both spins which would hold as many carriers as all their valleys do, is 10.8 mₑ. At the edge's own wavevector, the next band of its spin lies 0.03 eV lower. Among the states within 0.1 eV of the edge, that vertical distance falls to zero. The other spin's edge lies about 1.45 eV lower.", "The gap of these bands, 1.15 eV, is well under HSE06's, 3.47, so their edges may be other states than the real ones, or have other shapes.", "The interpolation failed our checks on a uniform k-mesh of 60 points, so these masses are from one of 140, with any finer points near the band edges.", "The remaining notes are on the crystal's structure and ground state.", "The magnetic order is undecided, since the lowest states are too close to rank with confidence.", "The gap depends on the order: in r²SCAN and on the same k-points, another state, with opposed spins and no net moment, has a gap that is 0.13 eV wider.", "The ground state's band edges weren't searched for again with spin–orbit coupling, so its gap with that may be too wide."], "on_the_method": {"known_error": "We have no test on magnets or on bands as narrow as its electrons' and holes', whose masses depend strongly on the functional, and whose real carriers often hop as small polarons."}}, "run_times": {"this_property": ["r²SCAN single point with band energies, 15 runs (64 atoms, 40 k-points, spin-polarised): from 6.4 min (bands at 1 k-point) to 20 min (bands at 160 k-points) on 16 vCPUs (AMD EPYC), summing to 3.5 h.", "BoltzTraP2, band interpolation and Boltzmann transport, 2 runs (64 atoms, 30 bands): 5 s (33 irreducible k-points) and 6 s (305 irreducible k-points) on 4 vCPUs (AMD EPYC).", "Together these used 56 vCPU-hours."]}}